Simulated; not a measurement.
{"film": "amorphous In–Ga oxide (In:Ga = 3:1)", "defect": "an oxygen vacancy", "method": "Plane-wave PAW DFT in VASP 6.6.1, with the potentials In_d, Ga_d_GW, Zn, O and H, at 450 eV, in a periodic amorphous cell of about 72 metal atoms, made self-consistent at the one k-point (¼, ¼, ¼). Each run begins with a rough one in PBEsol, which in a charged cell gives a BRMIX warning, as it starts from neutral atoms. Every run is a single point at a structure that r²SCAN relaxed in our DFT code, in a cell that a learned potential had quenched. A defect's structure is a minimum from a search about one site. It needn't be the lowest there, nor its charge the stable one. The cell has one defect for about 100 O, and a uniform background cancels any charge. Its O are matched to the perfect film's by the least movement, which also names any vacant site, and a distance from the defect is from the nearest of that site and its H. The O K edge is the absorption of X-rays by one O's 1s electron, in the dipole approximation, as the mean of three polarisations. The cell is made self-consistent, without spin, with a whole 1s electron or half of one taken from that O and from the cell, in the meta-GGA r²SCAN or LAK. With that density held, the empty levels are found at four special k-points. A line's energy is its level, plus the cost in total energy of the whole hole in the same functional, plus one constant for each method, which puts crystalline ZnO's highest peak at 537.6 eV, the median of seven published spectra, which span 1.1 eV. Lines are Gaussians, 1 eV wide at half height, and there are no vibrations or excitations of a second electron. Everything is for 528 to 548 eV. The edge is where the cross-section first reaches 0.25 Mb, the mean energy is weighted by it, and a peak is a maximum that stands out by 3% of the highest. An initial-state shift is the depth of r²SCAN's 1s level with no hole, less the mean in the perfect cell. For that, the levels of the half of the atoms that lie furthest from the defect are aligned with the perfect cell's. The O is the hydroxyl's, or at a vacancy the one within 4 Å whose level the vacancy changes most, up or down. It's compared with the O at the same site of the perfect film. A film's spectrum would be the mean over all its O. In, Ga and Zn count as bonded to O within 2.65, 2.35 and 2.5 Å, and to H within 2.45, 2.2 and 2.25, and H to O within 1.3.", "film's_making": "The film is modelled by 8 cubic, periodic and stoichiometric cells of 180 atoms, with no surface and no hydrogen of their own. A learned potential cooled each from a melt, at 10 K/ps from 1,900 to 700 K, at no pressure. r²SCAN relaxed the cells to zero pressure, though a cube keeps a shear stress of about 1 GPa, and aged them: it put a vacancy (neutral, and +2) or a proton at each O, or a hydride beside each metal atom, relaxed, undid that and relaxed again, and kept any form that was over 0.04 eV lower with no O–O or metal–metal bond. A wider search can still find lower ones. A sputtered or ALD film isn't made so, and its structure may differ.", "known_errors": "At three sites in r²SCAN with a whole hole, a 3×3×3 mesh in place of the four k-points changed the cross-section by 1% on average, and moved the edge and peaks by at most 0.1 eV, though a faint peak can come or go. No larger cell was tried, and no second code has repeated a spectrum.", "lab_check": "Six measured peaks of crystalline β-Ga₂O₃, In₂O₃ and Mg(OH)₂ were compared with our nearest ones. On the scale that we had fixed beforehand, from the highest peaks of ZnO and MgO, r²SCAN's with a whole hole were 1.0 eV off on average, or 30% of the peaks' spacing, which misses our bar of 15%. That matched different peaks of MgO, so after seeing the spectra we set the scale here on ZnO alone. On it the miss is 0.5 eV (15%) with a whole hole in either functional, which is no fresh test. Half a hole does as well on the oxides, but gives no separate first peak in the hydroxide. The heights weren't checked, and we found no measured spectrum of a film like these or of a defect.", "series": "O K edges: oxygen vacancies in amorphous In–Ga oxide (In:Ga = 3:1)", "cell": {"name": "cell 2, site 74", "atoms_with_no_defect": "In54 Ga18 O108", "side_Å": 13.36, "film's_density_g/cm³": 6.51}, "charge": "0", "metals_about_the_vacant_site_in_the_perfect_film": "In4", "atoms_within_4_Å_of_the_defect_or_described_below,_by_their_numbers_in_this_cell,_xyz_in_Å": "the vacant site: 0.00 0.00 0.00; In 7: 0.52 -1.69 0.36; O 178: -1.40 1.13 1.00; In 39: 1.04 -0.04 -1.92; In 11: 0.45 0.90 2.08; In 21: -1.87 1.16 -1.02; O 101: 1.67 -0.93 2.01; O 121: -0.94 0.32 -2.69; O 156: 2.40 1.35 1.17; O 164: 1.67 2.02 -1.76; O 89: -0.87 -2.45 1.80; O 74: 2.93 -0.88 -1.19; O 161: -0.92 3.27 -0.80; Ga 57: 2.62 2.48 -0.23; O 110: 1.31 -3.32 -0.64; O 134: -3.60 -0.03 -0.72; O 124: -0.44 -0.21 3.67; In 29: -1.51 3.29 1.26; O 131: 0.00 2.82 2.67; Ga 69: -1.64 -1.54 3.19", "about_this_form": ["In r²SCAN this form's highest filled level lies 0.3 to 0.7 eV under the conduction edge. "], "O": "atom 110", "is": "the most changed O within 4 Å", "neighbours_(and_how_many_O_each_metal_has)": "In at 2.04 Å (6 O), In at 2.06 Å (5 O), In at 2.07 Å (3 O)", "from_the_defect_Å": 3.63, "in_the_perfect_film": "In at 2.01 Å (4 O), In at 2.08 Å (6 O), In at 2.11 Å (5 O)", "moved_from_there_Å": 0.13, "initial-state_shift_in_r²SCAN_eV": -0.43, "of_which_the_change_from_the_perfect_film_eV": -0.5, "absorption_in_the_perfect_film": {"cross-section_in_Mb_at_every_0.5_eV_from_528_eV": {"r²SCAN, whole hole": "0.00 0.00 0.00 0.00 0.04 0.15 0.30 0.41 0.60 0.88 1.00 0.91 0.71 0.54 0.58 0.60 0.54 0.49 0.50 0.54 0.52 0.53 0.54 0.49 0.47 0.49 0.50 0.48 0.46 0.44 0.46 0.49 0.47 0.41 0.40 0.43 0.44 0.42 0.40 0.39 0.38", "r²SCAN, half a hole": "0.00 0.00 0.00 0.01 0.06 0.15 0.28 0.43 0.63 0.86 1.05 1.10 0.88 0.72 0.71 0.67 0.65 0.63 0.65 0.64 0.63 0.66 0.61 0.56 0.55 0.56 0.57 0.57 0.55 0.54 0.56 0.56 0.50 0.46 0.50 0.51 0.49 0.46 0.45 0.44 0.43", "LAK, whole hole": "0.00 0.00 0.00 0.01 0.06 0.19 0.30 0.40 0.62 0.89 0.97 0.89 0.70 0.55 0.58 0.57 0.50 0.46 0.47 0.49 0.48 0.50 0.52 0.49 0.48 0.50 0.49 0.47 0.44 0.42 0.44 0.47 0.45 0.39 0.39 0.43 0.44 0.41 0.39 0.38 0.37"}, "peaks_in_eV_(and_Mb)": {"r²SCAN, whole hole": "533.0 (1.00), 535.3 (0.61), 538.8 (0.54), 543.6 (0.49), 545.8 (0.44)", "r²SCAN, half a hole": "533.3 (1.11), 543.2 (0.57), 545.3 (0.51)", "LAK, whole hole": "532.9 (0.97), 535.2 (0.59), 538.9 (0.52), 543.6 (0.47), 545.8 (0.44)"}, "edge_eV": {"r²SCAN, whole hole": 530.82, "r²SCAN, half a hole": 530.88, "LAK, whole hole": 530.75}, "mean_energy_eV": {"r²SCAN, whole hole": 538.51, "r²SCAN, half a hole": 538.56, "LAK, whole hole": 538.46}}, "absorption_with_the_defect": {"cross-section_in_Mb_at_every_0.5_eV_from_528_eV": {"r²SCAN, whole hole": "0.00 0.00 0.00 0.01 0.04 0.09 0.19 0.34 0.49 0.67 0.81 0.73 0.66 0.81 0.78 0.67 0.64 0.61 0.59 0.59 0.62 0.63 0.57 0.53 0.54 0.52 0.46 0.40 0.36 0.37 0.43 0.44 0.42 0.40 0.39 0.36 0.33 0.32 0.34 0.37 0.41", "r²SCAN, half a hole": "0.00 0.00 0.01 0.04 0.09 0.15 0.25 0.35 0.48 0.70 0.81 0.69 0.75 0.95 0.90 0.80 0.76 0.72 0.71 0.73 0.77 0.74 0.68 0.67 0.66 0.63 0.56 0.48 0.44 0.50 0.52 0.50 0.49 0.47 0.43 0.39 0.37 0.37 0.39 0.43 0.44", "LAK, whole hole": "0.00 0.00 0.00 0.01 0.04 0.10 0.20 0.35 0.50 0.69 0.81 0.72 0.71 0.82 0.72 0.63 0.61 0.58 0.55 0.55 0.58 0.59 0.56 0.52 0.53 0.50 0.44 0.39 0.36 0.37 0.42 0.42 0.40 0.39 0.39 0.35 0.33 0.32 0.34 0.37 0.40"}, "peaks_in_eV_(and_Mb)": {"r²SCAN, whole hole": "533.0 (0.82), 534.7 (0.83), 538.3 (0.63), 543.3 (0.44)", "r²SCAN, half a hole": "532.9 (0.81), 534.6 (0.96), 538.1 (0.77), 542.9 (0.52)", "LAK, whole hole": "533.0 (0.81), 534.5 (0.82), 538.4 (0.60), 543.2 (0.42)"}, "edge_eV": {"r²SCAN, whole hole": 531.22, "r²SCAN, half a hole": 531.01, "LAK, whole hole": 531.17}, "mean_energy_eV": {"r²SCAN, whole hole": 538.46, "r²SCAN, half a hole": 538.52, "LAK, whole hole": 538.42}}, "change_from_the_perfect_film_eV": {"edge": {"r²SCAN, whole hole": 0.4, "r²SCAN, half a hole": 0.12, "LAK, whole hole": 0.42}, "mean energy": {"r²SCAN, whole hole": -0.05, "r²SCAN, half a hole": -0.04, "LAK, whole hole": -0.04}}, "run_times": ["r²SCAN ground state, with core levels and field gradients, in VASP, 2 runs (179 to 180 atoms): 691 to 739 s each on 16 vCPUs (AMD EPYC, Intel Xeon).", "r²SCAN single point with a core hole, and its absorption at that density, in VASP, 2 runs (179 to 180 atoms): 1,472 to 2,537 s each on 16 vCPUs (AMD EPYC).", "r²SCAN single point with half a core hole, and its absorption at that density, in VASP, 2 runs (179 to 180 atoms): 2,589 to 2,959 s each on 16 vCPUs (AMD EPYC).", "LAK single point with a core hole, and its absorption at that density, in VASP, 2 runs (179 to 180 atoms): 2,768 to 3,095 s each on 16 vCPUs (Intel Xeon).", "LAK ground state, with core levels and field gradients, in VASP, 2 runs (179 to 180 atoms): 1,090 to 1,140 s each on 16 vCPUs (AMD EPYC)."]}